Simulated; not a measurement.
{"formula": "La3Ge", "space_group": "P4_2/n", "property": "a calculation that gave no result", "of": {"calculation": "a slab", "settings": {"faces": 3, "most_electrons": 2100, "hybrid_electrons": 1200, "states": true, "thickness": 12, "hybrid": false}, "face": "(1 1 0)", "cut": "2 of 2"}, "method": {"name": "a slab, for the crystal as relaxed in r²SCAN", "program": "dft"}, "notes": ["The remaining notes are on the crystal's structure and ground state.", "r²SCAN can give a metal moments that are too large, or that the real one lacks, and can choose the wrong order."], "caution": "The crystal's structure or ground state is in some doubt; see the notes after the results.", "structure": {"origin_choice": 2, "cell": {"a": 12.829, "c": 6.288}, "sites": [["La", "8g", 0.0276, 0.5714, 0.24], ["La", "8g", 0.1106, 0.2206, 0.0225], ["La", "8g", 0.1385, 0.6657, 0.7214], ["Ge", "8g", 0.0466, 0.2072, 0.5308]], "relaxed_in": "r²SCAN", "starting_structure": "a calculated one from the Open Quantum Materials Database"}, "ground_state": {"method": "r²SCAN", "program": "dft", "energy_above_hull_meV_per_atom": 11, "magnetic_order": "ferrimagnetic"}, "notes_on_the_results": {"notes": ["The slab of (1 1 0) gave no values. A run needed more time or memory than it was given.", "The remaining notes are on the crystal's structure and ground state.", "In its magnetic order, a distortion shifts atoms by up to 0.08 Å, which is averaged out in the structure that is given."]}, "run_times": {"this_calculation": ["The learned potential PET-OMat, first guess at the structure, which DFT may not use (32 atoms): 7 s on 4 vCPUs (Intel Xeon).", "The learned potential PET-OMat, screening and relaxations of candidate slabs, 3 runs (at most 96 atoms): from 89 s (1 face) to 4.8 min (12 faces) on 16 vCPUs (AMD EPYC), summing to 8.3 min.", "r²SCAN relaxation in a fixed cell, with its SCF unconverged, 3 runs (64 atoms, 12 k-points, spin-polarised, cell with vacuum): 4.0 to 5.5 h each on 16 vCPUs (AMD EPYC), summing to 15 h.", "r²SCAN relaxation in a fixed cell, out of memory, 2 runs (64 atoms, 12 k-points, spin-polarised, cell with vacuum): 6 s each on 32 vCPUs (AMD EPYC).", "r²SCAN relaxation in a fixed cell, unfinished (64 atoms, 12 k-points, spin-polarised, cell with vacuum): 5.0 h on 16 vCPUs (AMD EPYC).", "r²SCAN relaxation in a fixed cell, 4 runs (spin-polarised, cell with vacuum): from 6.7 min (32 atoms, 18 k-points, 7 steps) to 52 min (64 atoms, 9 k-points, 9 steps) on 16 vCPUs (AMD EPYC), summing to 98 min.", "r²SCAN single point, 6 runs (spin-polarised): from 9.8 min (32 atoms, 45 k-points, cell with vacuum) to 40 min (64 atoms, 25 k-points, cell with vacuum) on 16 vCPUs (AMD EPYC), summing to 2.2 h.", "Together these used 384 vCPU-hours."]}}